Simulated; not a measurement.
{"series": "Ti_ad in monolayer WSe₂", "what_changes": "the biaxial strain", "about": "These values are gathered from the members' own records, and the series may have further members that aren't given here. A pair of members is compared in the methods that have both. The methods disagree on it if two put it in opposite orders, each by more than any stated margin, and it's otherwise too close to tell if one is within that margin. Signs are counted likewise. A percentage is null where the mean size is within the margin. Agreement between methods doesn't show that they're right.", "quantities": [{"quantity": "the neutral defect's formation energy, with every element from its own phase, in eV", "methods_and_checks": ["Plane-wave DFT, of single defects or pairs in free-standing monolayers, in cells of 72 to 252 sites at Γ, with no spin–orbit coupling. Each charge's lowest shape and spin was searched for, and charged cells are corrected to a lone defect. HSE06, r²SCAN+rVV10 and rev-vdW-DF2 are relaxed on their own lattices. The screened hybrid, whose exact exchange follows the sheet's screening, is a single point on HSE06's structure. X_Y is X on a site of Y, v a vacancy, ad an adatom and i an interstitial. The levels missed their lab check, by about 15% of the gap against 12 that were measured on substrates, and ordered those no better than chance. HSE06's type of doping was right in 24 of 26 cases. No formation energy was checked against a measurement."], "members": [{"member": "-2%", "note": "At the charge 0 the same atoms were 1.1 eV lower as another defect, in HSE06, which isn't counted.", "HSE06": 3.12, "r²SCAN+rVV10": 3.34, "rev-vdW-DF2": 3.63}, {"member": "0%", "note": "At the charge 0 the same atoms were 0.9 eV lower as another defect, in HSE06, which isn't counted.", "HSE06": 3.16, "r²SCAN+rVV10": 3.32, "rev-vdW-DF2": 3.59}, {"member": "+2%", "note": "A carrier spreads over the cell, so this value depends on the cell's size. In r²SCAN+rVV10 it moves by +0.22 eV from Γ to the zone's boundary. At the charge 0 the same atoms were 0.8 eV lower as another defect, in HSE06, which isn't counted. ", "HSE06": 2.99, "r²SCAN+rVV10": 3.23, "rev-vdW-DF2": 3.65}, {"member": "+4%", "note": "A carrier spreads over the cell, so this value depends on the cell's size. In r²SCAN+rVV10 it moves by +0.26 eV from Γ to the zone's boundary. At the charge 0 the same atoms were 1.7 eV lower as another defect, in HSE06, which isn't counted.", "HSE06": 2.59, "r²SCAN+rVV10": 2.84, "rev-vdW-DF2": 3.29}], "agreement": {"margin": 0.1, "all methods": {"on_each_member's_sign": {"agree": 4, "disagree": 0}, "on_each_pair's_order": {"agree": 3, "disagree": 0, "too_close_to_tell": 3}}, "r²SCAN+rVV10 against HSE06": {"on_each_member's_sign": {"agree": 4, "disagree": 0}, "on_each_pair's_order": {"agree": 4, "disagree": 0, "too_close_to_tell": 2}, "mean_difference": 0.217, "mean_absolute_difference_as_percent_of_the_mean_size": 7.3, "mean_absolute_difference_in_changes_between_members_as_percent_of_their_mean_size": 15.8}, "rev-vdW-DF2 against HSE06": {"on_each_member's_sign": {"agree": 4, "disagree": 0}, "on_each_pair's_order": {"agree": 3, "disagree": 0, "too_close_to_tell": 3}, "mean_difference": 0.575, "mean_absolute_difference_as_percent_of_the_mean_size": 19.4, "mean_absolute_difference_in_changes_between_members_as_percent_of_their_mean_size": 52.2}}}, {"quantity": "the (+1/0) level, in eV above the middle of each method's own gap", "methods_and_checks": ["Plane-wave DFT, of single defects or pairs in free-standing monolayers, in cells of 72 to 252 sites at Γ, with no spin–orbit coupling. Each charge's lowest shape and spin was searched for, and charged cells are corrected to a lone defect. HSE06, r²SCAN+rVV10 and rev-vdW-DF2 are relaxed on their own lattices. The screened hybrid, whose exact exchange follows the sheet's screening, is a single point on HSE06's structure. X_Y is X on a site of Y, v a vacancy, ad an adatom and i an interstitial. The levels missed their lab check, by about 15% of the gap against 12 that were measured on substrates, and ordered those no better than chance. HSE06's type of doping was right in 24 of 26 cases. No formation energy was checked against a measurement."], "members": [{"member": "-2%", "note": "HSE06's gap is 2.15 eV. At the charge 0 the same atoms were 1.1 eV lower as another defect, in HSE06, which isn't counted.", "HSE06": 0.18, "screened hybrid": 0.07, "r²SCAN+rVV10": 0.03, "rev-vdW-DF2": -0.1}, {"member": "0%", "note": "HSE06's gap is 2.08 eV. At the charge 0 the same atoms were 0.9 eV lower as another defect, in HSE06, which isn't counted.", "HSE06": 0.33, "screened hybrid": 0.21, "r²SCAN+rVV10": 0.15, "rev-vdW-DF2": -0.06}, {"member": "+2%", "note": "HSE06's gap is 1.79 eV. A carrier spreads over the cell, so this is a shallow, band-like level whose depth is mostly set by the cell's size, above all in the screened hybrid. In r²SCAN+rVV10 it moves by +0.21 eV from Γ to the zone's boundary. At the charge 0 the same atoms were 0.8 eV lower as another defect, in HSE06, which isn't counted. ", "HSE06": 0.42, "screened hybrid": 0.43, "r²SCAN+rVV10": 0.33, "rev-vdW-DF2": 0.26}, {"member": "+4%", "note": "HSE06's gap is 1.49 eV. A carrier spreads over the cell, so this is a shallow, band-like level whose depth is mostly set by the cell's size, above all in the screened hybrid. In r²SCAN+rVV10 it moves by +0.24 eV from Γ to the zone's boundary. At the charge 0 the same atoms were 1.7 eV lower as another defect, in HSE06, which isn't counted.", "HSE06": 0.29, "screened hybrid": 0.28, "r²SCAN+rVV10": 0.17, "rev-vdW-DF2": 0.15}], "agreement": {"margin": 0.1, "all methods": {"on_each_member's_sign": {"agree": 2, "disagree": 0, "too_close_to_tell": 2}, "on_each_pair's_order": {"agree": 3, "disagree": 0, "too_close_to_tell": 3}}, "screened hybrid against HSE06": {"on_each_member's_sign": {"agree": 3, "disagree": 0, "too_close_to_tell": 1}, "on_each_pair's_order": {"agree": 4, "disagree": 0, "too_close_to_tell": 2}, "mean_difference": -0.0575, "mean_absolute_difference_as_percent_of_the_mean_size": 20.5, "mean_absolute_difference_in_changes_between_members_as_percent_of_their_mean_size": 64.5}, "r²SCAN+rVV10 against HSE06": {"on_each_member's_sign": {"agree": 3, "disagree": 0, "too_close_to_tell": 1}, "on_each_pair's_order": {"agree": 4, "disagree": 0, "too_close_to_tell": 2}, "mean_difference": -0.135, "mean_absolute_difference_as_percent_of_the_mean_size": 44.3, "mean_absolute_difference_in_changes_between_members_as_percent_of_their_mean_size": 39.5}, "rev-vdW-DF2 against HSE06": {"on_each_member's_sign": {"agree": 2, "disagree": 0, "too_close_to_tell": 2}, "on_each_pair's_order": {"agree": 3, "disagree": 0, "too_close_to_tell": 3}, "mean_difference": -0.242, "mean_absolute_difference_as_percent_of_the_mean_size": 79.5, "mean_absolute_difference_in_changes_between_members_as_percent_of_their_mean_size": 114.5}}}, {"quantity": "the (0/-1) level, in eV above the middle of each method's own gap", "methods_and_checks": ["Plane-wave DFT, of single defects or pairs in free-standing monolayers, in cells of 72 to 252 sites at Γ, with no spin–orbit coupling. Each charge's lowest shape and spin was searched for, and charged cells are corrected to a lone defect. HSE06, r²SCAN+rVV10 and rev-vdW-DF2 are relaxed on their own lattices. The screened hybrid, whose exact exchange follows the sheet's screening, is a single point on HSE06's structure. X_Y is X on a site of Y, v a vacancy, ad an adatom and i an interstitial. The levels missed their lab check, by about 15% of the gap against 12 that were measured on substrates, and ordered those no better than chance. HSE06's type of doping was right in 24 of 26 cases. No formation energy was checked against a measurement."], "members": [{"member": "-2%", "note": "HSE06's gap is 2.15 eV. At the charge 0 the same atoms were 1.1 eV lower as another defect, in HSE06, which isn't counted.", "HSE06": 1.36, "screened hybrid": 1.25, "r²SCAN+rVV10": 1.09, "rev-vdW-DF2": 0.85}, {"member": "0%", "note": "HSE06's gap is 2.08 eV. At the charge 0 the same atoms were 0.9 eV lower as another defect, in HSE06, which isn't counted.", "HSE06": 1.32, "screened hybrid": 1.31, "r²SCAN+rVV10": 1.14, "rev-vdW-DF2": 0.89}, {"member": "+2%", "note": "HSE06's gap is 1.79 eV. A carrier spreads over the cell at one of the two charges, so this value depends on the cell's size. In r²SCAN+rVV10 it moves by -0.15 eV from Γ to the zone's boundary. At the charge -1 the carrier is lower when spread over the cell in HSE06, where a higher state that holds it is counted. At the charge 0 the same atoms were 0.8 eV lower as another defect, in HSE06, which isn't counted. At the charge -1 the same atoms were 0.5 eV lower as another defect, in r²SCAN+rVV10's rough search, which isn't counted. ", "HSE06": 1.34, "screened hybrid": 1.23, "r²SCAN+rVV10": 1.08, "rev-vdW-DF2": 0.62}, {"member": "+4%", "note": "HSE06's gap is 1.49 eV. A carrier spreads over the cell at one of the two charges, so this value depends on the cell's size. In r²SCAN+rVV10 it moves by -0.14 eV from Γ to the zone's boundary. At the charge -1 the carrier is lower when spread over the cell in HSE06, where a higher state that holds it is counted. At the charge 0 the same atoms were 1.7 eV lower as another defect, in HSE06, which isn't counted.", "HSE06": 1.12, "screened hybrid": 0.98, "r²SCAN+rVV10": 0.78, "rev-vdW-DF2": 0.35}], "agreement": {"margin": 0.1, "all methods": {"on_each_member's_sign": {"agree": 4, "disagree": 0}, "on_each_pair's_order": {"agree": 3, "disagree": 0, "too_close_to_tell": 3}}, "screened hybrid against HSE06": {"on_each_member's_sign": {"agree": 4, "disagree": 0}, "on_each_pair's_order": {"agree": 3, "disagree": 0, "too_close_to_tell": 3}, "mean_difference": -0.0925, "mean_absolute_difference_as_percent_of_the_mean_size": 7.2, "mean_absolute_difference_in_changes_between_members_as_percent_of_their_mean_size": 52.7}, "r²SCAN+rVV10 against HSE06": {"on_each_member's_sign": {"agree": 4, "disagree": 0}, "on_each_pair's_order": {"agree": 3, "disagree": 0, "too_close_to_tell": 3}, "mean_difference": -0.263, "mean_absolute_difference_as_percent_of_the_mean_size": 20.4, "mean_absolute_difference_in_changes_between_members_as_percent_of_their_mean_size": 66.2}, "rev-vdW-DF2 against HSE06": {"on_each_member's_sign": {"agree": 4, "disagree": 0}, "on_each_pair's_order": {"agree": 3, "disagree": 0, "too_close_to_tell": 3}, "mean_difference": -0.608, "mean_absolute_difference_as_percent_of_the_mean_size": 47.3, "mean_absolute_difference_in_changes_between_members_as_percent_of_their_mean_size": 166.2}}}]}